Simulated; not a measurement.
{"formula": "CsDyZnTe3", "space_group": "Cmcm", "property": "the gap and the moments in a hybrid functional", "method": {"name": "a hybrid functional, starting from the crystal as relaxed in r²SCAN+rVV10", "program": "dft", "settings": {"hybrid": "PBE0"}, "run_in": "PBE0", "as_run": ["The DFT code calculated the crystal as relaxed in r²SCAN+rVV10, with no atom moved, in PBE0, which has 25% exact exchange at every range, with the rest of exchange and correlation from PBE."], "in_general": "Bands and any moments are made self-consistent in the hybrid from the ground state's magnetic order, with atoms held and without spin–orbit coupling. The less a crystal screens, the more exact exchange it needs. In our tests against 125 nonmagnetic solids' measured gaps, HSE06 was mostly nearer where PBE0 gave under 5 eV, which averaged 0.5 too wide. PBE0 was nearer above. Beyond 6.5 eV both fell short. The DFT code gives the levels and the moments, and our own scripts find the band edges among them.", "caveats": ["The 4f electrons of Dy are held in the core, so these bands lack their levels, some of which may really lie inside a gap.", "Spin–orbit coupling, which is left out, may narrow this gap. In our tests on 257 tellurides, pooled over methods from PBE and r²SCAN to hybrids and G₀W₀, it took 0.2 eV off the gap in the median, and up to 0.6.", "Our PAW files hold the 4f electrons of Dy in the core, as those of a trivalent ion, so its 4f moments and levels are left out unless a method treats that shell by name."]}, "notes": ["The DFT code calculated the crystal as relaxed in r²SCAN+rVV10, with no atom moved, in PBE0, which has 25% exact exchange at every range, with the rest of exchange and correlation from PBE.", "The 4f electrons of Dy are held in the core, so these bands lack their levels, some of which may really lie inside a gap."], "values": {"band_gap_by_PBE0_in_eV": 2.71}, "structure": {"cell": {"a": 4.376, "b": 16.74, "c": 11.604}, "sites": [["Cs", "4c", 0, 0.2556, 0.25], ["Dy", "4a", 0, 0, 0], ["Zn", "4c", 0, 0.5402, 0.25], ["Te", "4c", 0, 0.9419, 0.25], ["Te", "8f", 0, 0.377, 0.557]], "relaxed_in": "r²SCAN+rVV10", "starting_structure": "a measured one from the Crystallography Open Database"}, "notes_on_the_results": {"notes": ["Band gap (PBE0): 2.71 eV, indirect, from Γ to the zone-boundary point k = (0, 1, 0). The least direct gap is 2.74 eV, at Γ. Spin–orbit coupling, which is left out, may narrow this gap. In our tests on 257 tellurides, pooled over methods from PBE and r²SCAN to hybrids and G₀W₀, it took 0.2 eV off the gap in the median, and up to 0.6. r²SCAN+rVV10's own gap is 1.69 eV, and direct. Here k is in the reciprocal axes of the conventional cell."]}, "run_times": {"this_calculation": ["PBE0 single point with band energies (12 atoms, 24 k-points, bands at 3 k-points): 2.2 min on 16 vCPUs (Intel Xeon)."]}}